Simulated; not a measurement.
{"formula": "NaMgUBr6", "space_group": "P-31c", "property": "refractive index and optical absorption", "method": {"name": "r²SCAN+U by independent particles, moved to HSE06's gap, without excitons, local fields, phonons or spin–orbit coupling", "program": "dft", "known_error": "We have no test on magnets, and in our tests on 54 other crystals with direct gaps over 1.2 eV, it missed the refractive index measured below the gap by 3% on average."}, "notes": ["In a magnet one shift for all transitions is crude, and those within an ion's own shell, which colour many such crystals, are missing. With uranium, spin–orbit coupling could lower the edge by anything from almost nothing to about 1.2 eV, and no value from this spectrum is corrected for that. If p, d or f levels of uranium form a band edge, spin–orbit coupling mixes them, which can brighten a weak or forbidden transition, though not one that parity forbids. r²SCAN+U misplaces the f levels of uranium, so the transitions from or to them are unreliable.", "Spin–orbit coupling, which is left out, splits a partly filled f shell, and may change the gap and this spectrum markedly.", "The onsets share the error of HSE06's gap. We have no test on such magnets, and in our tests on four magnetic dioxides of actinides HSE06 missed the measured gap by 0.3 eV on average.", "Coordinates of k are in the reciprocal axes of the conventional cell.", "The remaining notes are on the crystal's structure and ground state.", "The ground state's moments on uranium are the spins alone, without the orbital moments that spin–orbit coupling brings. The real moments on uranium, and their order, may be quite different, or they may vanish.", "In our tests on UO₂, CeO₂ and CeF₃, the gap in r²SCAN+U was about 1 to 3 eV too narrow (against the measured gaps in Chen and Kaltsoyannis, J. Phys. Chem. C 126, 11426, 2022; Lukens et al., Chemical Science, 2023; and Itoh et al., Journal of Luminescence, 2009).", "With spin–orbit coupling a gap in r²SCAN+U is usually too narrow, so it needn't be nearer the real one than the gap without.", "r²SCAN+U can choose the wrong magnetic order, or give one to a crystal that really has none."], "caution": "The crystal's structure or ground state is in some doubt; see the notes after the results.", "values": {"refractive_index_at_long_wavelengths": 1.83, "electronic_permittivity": 3.34, "refractive_index_at_589_nm": 1.88, "refractive_index_at_589_nm_by_polarisation": {"across c": 1.9, "along c": 1.85}, "birefringence_at_long_wavelengths": 0.036, "birefringence_at_589_nm": 0.043, "abbe_number": 17, "onset_of_direct_absorption_at_1_per_μm_eV": 3.03, "onset_above_band_gap_eV": 0.0, "onset_of_direct_absorption_at_10_per_μm_eV": 3.37, "direct_absorption_at_589_nm_per_μm": 0, "efficiency_of_an_ideal_solar_cell_0.5_μm_thick_by_direct_absorption_percent": 3.9}, "structure": {"cell": {"a": 7.155, "c": 13.044}, "sites": [["Na", "2b", 0, 0, 0], ["Mg", "2c", "1/3", "2/3", 0.25], ["U", "2d", "2/3", "1/3", 0.25], ["Br", "12i", 0.0253, 0.3632, 0.1293]], "relaxed_in": "r²SCAN+U (U = 1 eV on uranium)", "starting_structure": "a calculated one from the Alexandria database"}, "ground_state": {"method": "r²SCAN+U", "program": "dft", "energy_above_hull_meV_per_atom": 33, "magnetic_order": "ferromagnetic", "kind_of_order_is_decided_in_this_method": false}, "notes_on_the_results": {"notes": ["Every transition is moved up by 0.53 eV, which makes the least direct gap 3.03 eV, as in HSE06. That is also its band gap.", "The transition across r²SCAN+U's least direct gap, at a point near k = (0.67, −0.33, 0.12), is weak: its Kane energy 2|p|²/m is 0.16 eV, as a mean over polarisations (0.24 across c and 0.00 along c). Several states lie at each end, and the Kane energy is summed over those at one end. The first transition at that point whose mean Kane energy is 1 eV or more lies 2.84 eV higher.", "The polarisations' onsets lie close together: their spread, from where one reaches 1 per μm to where all do, is 0.02 eV.", "Up to 10 eV, the mean ε₂, smoothed by 0.1 eV, has peaks of 1.1 at 3.5 eV and 5.5 at 8.5 eV.", "Sunlight (AM1.5G) offers 1.7 mA/cm² above the band gap of 3.03 eV, of which a film 500 nm thick on a mirror, with no reflection at its front, absorbs 1.6. With only the radiative loss of a perfect absorber with that gap, a film's efficiency would be 3.9%.", "The remaining notes are on the crystal's structure and ground state.", "The magnetic order is undecided, since the lowest states are too close to rank with confidence. The spins lie 7.2 Å or more apart and hardly couple, so they would be paramagnetic at all but the lowest temperatures."]}, "run_times": {"this_property": ["HSE06 single point with band energies (18 atoms, 18 k-points, bands at 4 k-points, spin-polarised): 8.3 min on 16 vCPUs (Intel Xeon).", "HSE06 single point with band energies (18 atoms, 18 k-points, bands at 4 k-points, spin-polarised): 5.1 min on 32 vCPUs (Intel Xeon).", "PBEsol+U single point, 5 runs (18 atoms, 2×2×2 k-mesh, spin-polarised): 21 s to 5.9 min each on 4 vCPUs (Intel Xeon), summing to 14 min.", "PBEsol+U search for the lowest filling of the orbitals (18 atoms, 2×2×2 k-mesh, spin-polarised, light settings): 11 min on 4 vCPUs (Intel Xeon).", "r²SCAN+U single point with independent-particle optics, 2 runs (18 atoms, 75 k-points, spin-polarised): 53 s (1 k-point for the optics, 65 empty bands) and 7.7 min (124 empty bands, k·p interpolation between the k-points) on 16 vCPUs (Intel Xeon).", "Together these used 8.9 vCPU-hours."]}}